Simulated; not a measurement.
{"subject": "A step of wet etching: the Si–Ge bond of Si(GeH₃)₂(OH)–GeH₃, attacked in water by H₂O₂ with HF, as an oxidant, with 3 further water molecules", "context": "The cluster is a free molecule that stands for one site of SiGe, with no lattice to hold it. The etchant is met in mixtures of HF and H₂O₂. Clusters and etchants are crossed systematically, so this needn't be a workable etch, and one step's rate isn't a film's etch rate.", "cluster_smiles": "O[Si:1]([GeH3])([GeH3])[GeH3:2]", "etchant_smiles": "[OH:3][OH:4].F", "numbered_atoms": "1 is the centre, 2 leaves it, and 3 or an atom like it attacks, and parts from 4. Protons on N, O, S and halogens are free to move, so the names are of the starting forms.", "total_charge": 0, "method": {"search": "A learned potential (OrbMol-v2), with a correction for the solvent that we fitted to DFT, searched at random for the complexes, intermediates and saddles, with protons passing directly or by way of the other molecules. It kept only paths on which the named etchant breaks the named bond, though a water may bind the centre too, and which leave the cluster's other bonds whole. So an attack by another of the molecules, on another bond or on a capping group may be faster. Most of that search ran on a quicker network that we taught to copy the potential, which then refined the lowest. All structures are closed shells, so no path by way of radicals, or of the solid's own electrons and holes, was searched.", "structures_and_vibrations": "B3LYP-D4 in PySCF, in a C-PCM continuum of water with SMD's radii (but at least 2 Å for metals), then converged the lowest candidates, followed each saddle downhill to both its ends by relaxations in short steps, and gave the vibrations, by differences of its forces. Its basis is def2-SVP on H to F, and def2-TZVP on heavier atoms without the main groups' f functions, with diffuse functions on N, chalcogens and halogens. Every structure, vibration and energy here is from DFT or beyond. ", "energies": "Final energies are single points by PySCF, in the def2-TZVPD basis with density fitting, in SMD's continuum of water at 25 °C, with SMD18's radii for Br and I and at least 2 Å for each metal. Elements past Kr have def2's scalar-relativistic core potentials, and there is no other relativity, no spin–orbit coupling and no counterpoise correction. The second continuum is C-PCM, with 1.2 times the van der Waals radii (1.32 Å for H, and at least 2.4 Å for metals) and no surface tensions. The values in a vacuum are on the same structures. There most ions with two or more negative charges don't bind their last electrons, which only the basis holds in. CCSD(T) is a composite estimate of its basis limit in a vacuum, with ωB97M-V's solvation energy added: Hartree–Fock in quadruple zeta, MP2's correlation extrapolated from triple and quadruple zeta (both by PySCF), and Psi4's DLPNO-CCSD(T) less its local MP2 in triple zeta, with its normal cut-offs, but for a tight one on pairs and looser ones on triples. The bases are jun-cc-pV(n+d)Z for H, B to F and Al to Cl, cc-pwCVnZ for the d block, and aug-cc-pwCVnZ less its highest diffuse shell for the heavier p block, with core potentials from Cu on. The d block's outer cores and the heavier p block's d shells are correlated, and other cores are frozen. On 14 small reactions of ours, the local approximation was 0.014 eV (0.6% of their mean size) from canonical CCSD(T) on average, and at most 0.04 eV (3%), and bound every complex a little too weakly.", "charges_and_bond_orders": "Charges, Wiberg's bond orders (both in intrinsic atomic orbitals) and frontier levels are ωB97M-V's in SMD. Atoms are numbered by their lines in that point's own structure, and angles are in degrees.", "free_energies": "A free energy adds to each method's energy the zero-point and thermal terms of a rigid rotor and harmonic oscillator, with Grimme's free-rotor entropy for soft modes, at 1 mol/L. Each state is the lowest arrangement that was found for it, with no symmetry number or entropy of conformers, so values are for one bond. Changes of conformer and of hydrogen bonds, the moves of protons away from an intermediate's centre or within the reactants' and products' complexes, and a metal's uptake of water are all taken to be fast.", "barriers_and_rates": "The barrier is the largest rise in free energy along the path, from the separate reactants, their complex, or any intermediate that is reached before that rise's top. B3LYP-D4, with estimated thermal terms, judges which minima off the path are so reached. But where such a minimum seemed deep enough to raise the barrier, and its way in lay within about 30 kJ/mol of that top, ωB97M-V at 25 °C settles it for all methods. Every method's barrier is along the path that is lowest by ωB97M-V, which needn't be its own lowest. Rates are Eyring's, with no tunnelling or recrossing. The continuum is that of pure water at 25 °C at every temperature, which is a rough stand-in for a hot or concentrated bath, and its own entropy is counted in the energy. Bringing molecules together costs a gas's entropy here, so a barrier from the separate reactants probably grows too fast with temperature, by roughly 15 kJ/mol in 100 K, and these rates give no reliable activation energy."}, "known_errors": "These calculations missed their check against measurements, in every method. On 31 measured rates of molecules in water, ωB97M-V's barriers are 13 kJ/mol (17%) off on average, which is over a hundredfold in rate. It orders 49 of 53 clearly different pairs of molecules' rates rightly, but its differences are about as far off as the measured ones are large. Against 19 etch rates of Si, Ge and their compounds, each taken as one site's barrier, it's 27 kJ/mol (30%) off, and orders only 16 of 21 clear pairs rightly, so it doesn't predict selectivities. Its 22 activation energies are 30 kJ/mol (51%) too low on average. No molecule tested an oxidation, fluoride's attack on Si, or any bond of Si or Ge but Si–O, and nothing tested HfO₂, ZrO₂, a low-k film or any III–V compound but AlN. For bonds of Ge, ωB97M-V rightly makes SiGe slower than Si in TMAH, but with a barrier 40 kJ/mol (46%) too high. That of Ge in H₂O₂ is 57 (83%) too high, which wrongly makes it slower than Si there, though it really etches far faster. In our oxidations by peroxides, ωB97M-V is on average 14 kJ/mol (about 12% of the barrier) above CCSD(T) at 100 highest saddles whose O–O is over 1.7 Å, by up to 49, but on average level with it at 292 shorter ones. So a barrier with a long O–O is probably too high, and its choice between two mechanisms with unlike O–O lengths is unreliable. The products' complex is the lowest oxidised form that was found, which may lie further steps beyond the last saddle. In our own tests, three new searches in place of the one, with an earlier and less thorough way of following them up, moved 102 barriers by 4 kJ/mol (6%) on average, 13 of them by over 10, and by at most 26. Converging and vibrating the structures again in a triple-zeta basis on every atom moved 21 smaller cases' barriers by 1.2 kJ/mol (1.4%) on average, and by at most 4. The forces leave out the grid's response. Adding it, on a finer grid, moved 34 structures' free energies by 0.3 kJ/mol on average (0.4% of a typical barrier), and by at most 3.", "separate_reactants": {"about": "The zero of every level is the cluster alone at 1 mol/L, and the etchant together with its waters at 1 mol/L, each in the continuum. That leaves out the coming together of HF and H₂O₂ from a dilute bath, whose free energy is +10 kJ/mol by ωB97M-V at 1 mol/L, from three waters round each.", "cluster": {"centre": "Si2", "centre's_charge": 0.64, "centre's_neighbours": [{"atoms": "Si2–Ge5", "group": "GeH₃, which leaves", "length_ang": 2.399, "bond_order": 0.94, "charge": 0.19}, {"atoms": "Si2–O1", "group": "OH", "length_ang": 1.68, "bond_order": 0.74, "charge": -0.9, "hydrogen_bonds_accepted": 0, "angle_from_the_leaving_atom": 111}, {"atoms": "Si2–Ge3", "group": "GeH₃", "length_ang": 2.399, "bond_order": 0.94, "charge": 0.19, "angle_from_the_leaving_atom": 109}, {"atoms": "Si2–Ge4", "group": "GeH₃", "length_ang": 2.391, "bond_order": 0.97, "charge": 0.22, "angle_from_the_leaving_atom": 110}], "highest_filled_eV": -9.041, "lowest_empty_eV": 0.87}, "etchant_with_its_waters": {"molecules": "H₂O₂ + HF + 3 H₂O", "highest_filled_eV": -10.851}}, "mechanism": "oxidation in several steps", "lowest_path_found": [{"point": "the reactants' complex", "molecules": "Ge₃SiH₁₀O + H₂O₂ + HF + 3 H₂O", "free_energy_at_25_C_kJ_per_mol": {"ωB97M-V": 20.5, "PBE0-D3(BJ)": 14.1, "r²SCAN-D4": 14.8, "LC-ωPBE-D3(BJ)": 17.8, "ωB97M-V in C-PCM": 24.1}, "energy_without_thermal_terms_by_ωB97M-V_kJ_per_mol": -34.7, "centre": "Si2", "centre's_charge": 0.62, "centre's_neighbours": [{"atoms": "Si2–Ge5", "group": "GeH₃, which leaves", "length_ang": 2.399, "bond_order": 0.95, "charge": 0.2}, {"atoms": "Si2–O1", "group": "OH", "length_ang": 1.68, "bond_order": 0.73, "charge": -0.87, "hydrogen_bonds_accepted": 1, "angle_from_the_leaving_atom": 110}, {"atoms": "Si2–Ge3", "group": "GeH₃", "length_ang": 2.391, "bond_order": 0.97, "charge": 0.22, "angle_from_the_leaving_atom": 110}, {"atoms": "Si2–Ge4", "group": "GeH₃", "length_ang": 2.399, "bond_order": 0.94, "charge": 0.19, "angle_from_the_leaving_atom": 109}]}, {"point": "saddle 1", "what": "Between the two ends of its descents, Si2–O6 forms, H24 moves from O6 to F8 and H30 moves from O11 to O1.", "unstable_mode_per_cm": "222i", "that_mode_mostly_changes": ["O1–H30", "O11–H30"], "free_energy_at_25_C_kJ_per_mol": {"ωB97M-V": 81.4, "PBE0-D3(BJ)": 82.5, "r²SCAN-D4": 80.0, "LC-ωPBE-D3(BJ)": 74.8, "ωB97M-V in C-PCM": 99.8}, "energy_without_thermal_terms_by_ωB97M-V_kJ_per_mol": 40.7, "centre": "Si2", "centre's_charge": 0.57, "centre's_neighbours": [{"atoms": "Si2–Ge5", "group": "GeH₃, which leaves", "length_ang": 2.391, "bond_order": 0.97, "charge": 0.24}, {"atoms": "Si2–O1", "group": "OH", "length_ang": 1.754, "bond_order": 0.6, "charge": -0.81, "hydrogen_bonds_accepted": 1, "angle_from_the_leaving_atom": 100}, {"atoms": "Si2–Ge3", "group": "GeH₃", "length_ang": 2.396, "bond_order": 0.96, "charge": 0.23, "angle_from_the_leaving_atom": 119}, {"atoms": "Si2–Ge4", "group": "GeH₃", "length_ang": 2.395, "bond_order": 0.96, "charge": 0.23, "angle_from_the_leaving_atom": 116}, {"atoms": "Si2–O6", "group": "OH(O)", "length_ang": 2.581, "bond_order": 0.12, "charge": -0.47, "hydrogen_bonds_accepted": 0, "angle_from_the_leaving_atom": 77}], "other_changing_bonds": [{"atoms": "O1–H30", "length_ang": 1.281, "bond_order": 0.35}, {"atoms": "O6–H24", "length_ang": 1.102, "bond_order": 0.54}, {"atoms": "F8–H24", "length_ang": 1.271, "bond_order": 0.3}, {"atoms": "O11–H30", "length_ang": 1.142, "bond_order": 0.48}]}, {"point": "intermediate 1", "what": "an adduct", "molecules": "Ge₃SiH₁₂O₃ + HF + 3 H₂O", "free_energy_at_25_C_kJ_per_mol": {"ωB97M-V": 38.7, "PBE0-D3(BJ)": 47.5, "r²SCAN-D4": 46.9, "LC-ωPBE-D3(BJ)": 40.9, "ωB97M-V in C-PCM": 46.4}, "energy_without_thermal_terms_by_ωB97M-V_kJ_per_mol": -6.0, "centre": "Si2", "centre's_charge": 0.56, "centre's_neighbours": [{"atoms": "Si2–Ge5", "group": "GeH₃, which leaves", "length_ang": 2.397, "bond_order": 0.96, "charge": 0.23}, {"atoms": "Si2–O1", "group": "OH₂", "length_ang": 2.209, "bond_order": 0.25, "charge": -0.75, "hydrogen_bonds_accepted": 0, "angle_from_the_leaving_atom": 86}, {"atoms": "Si2–Ge3", "group": "GeH₃", "length_ang": 2.398, "bond_order": 0.96, "charge": 0.21, "angle_from_the_leaving_atom": 122}, {"atoms": "Si2–Ge4", "group": "GeH₃", "length_ang": 2.398, "bond_order": 0.95, "charge": 0.24, "angle_from_the_leaving_atom": 118}, {"atoms": "Si2–O6", "group": "O(O)", "length_ang": 1.831, "bond_order": 0.5, "charge": -0.49, "hydrogen_bonds_accepted": 1, "angle_from_the_leaving_atom": 96}]}, {"point": "saddle 2", "what": "Between the two ends of its descents, Ge5–O7 forms, Si2–Ge5 breaks, O6–O7 breaks, H24 moves from O1 to F8, H25 moves from O9 to O11, H26 moves from F8 to O9 and H29 moves from O11 to O6.", "unstable_mode_per_cm": "425i", "that_mode_mostly_changes": ["O6–O7", "Ge5–O7"], "free_energy_at_25_C_kJ_per_mol": {"ωB97M-V": 93.1, "PBE0-D3(BJ)": 80.0, "r²SCAN-D4": 49.9, "LC-ωPBE-D3(BJ)": 110.5, "ωB97M-V in C-PCM": 94.9}, "energy_without_thermal_terms_by_ωB97M-V_kJ_per_mol": 46.4, "centre": "Si2", "centre's_charge": 0.8, "centre's_neighbours": [{"atoms": "Si2–Ge5", "group": "GeH₃, which leaves", "length_ang": 2.542, "bond_order": 0.65, "charge": 0.13}, {"atoms": "Si2–O1", "group": "OH₂", "length_ang": 1.895, "bond_order": 0.41, "charge": -0.71, "hydrogen_bonds_accepted": 0, "angle_from_the_leaving_atom": 166}, {"atoms": "Si2–Ge3", "group": "GeH₃", "length_ang": 2.405, "bond_order": 0.92, "charge": 0.17, "angle_from_the_leaving_atom": 95}, {"atoms": "Si2–Ge4", "group": "GeH₃", "length_ang": 2.404, "bond_order": 0.92, "charge": 0.17, "angle_from_the_leaving_atom": 95}, {"atoms": "Si2–O7", "group": "O(O)", "length_ang": 1.706, "bond_order": 0.68, "charge": -0.56, "hydrogen_bonds_accepted": 0, "angle_from_the_leaving_atom": 72}], "other_changing_bonds": [{"atoms": "Ge5–O7", "length_ang": 2.574, "bond_order": 0.15}, {"atoms": "O6–O7", "length_ang": 1.624, "bond_order": 0.8}, {"atoms": "F8–H26", "length_ang": 1.076, "bond_order": 0.47}, {"atoms": "O9–H26", "length_ang": 1.292, "bond_order": 0.35}], "other_imaginary_modes_counted_as_real_per_cm": ["114i"]}, {"point": "the products' complex", "molecules": "Ge₃SiH₁₀O₂ + F⁻ + H₃O⁺ + 3 H₂O", "free_energy_at_25_C_kJ_per_mol": {"ωB97M-V": -434.1, "PBE0-D3(BJ)": -421.2, "r²SCAN-D4": -431.4, "LC-ωPBE-D3(BJ)": -433.7, "ωB97M-V in C-PCM": -424.2}, "energy_without_thermal_terms_by_ωB97M-V_kJ_per_mol": -494.0, "centre": "Si2", "centre's_charge": 1.11, "centre's_neighbours": [{"atoms": "Si2–Ge5", "group": "GeH₃(O), which leaves", "length_ang": 3.213, "bond_order": 0, "charge": 0.81}, {"atoms": "Si2–O1", "group": "OH", "length_ang": 1.657, "bond_order": 0.76, "charge": -0.9, "hydrogen_bonds_accepted": 1}, {"atoms": "Si2–Ge3", "group": "GeH₃", "length_ang": 2.396, "bond_order": 0.92, "charge": 0.17}, {"atoms": "Si2–Ge4", "group": "GeH₃", "length_ang": 2.396, "bond_order": 0.92, "charge": 0.17}, {"atoms": "Si2–O7", "group": "O(Ge)", "length_ang": 1.654, "bond_order": 0.75, "charge": -0.95, "hydrogen_bonds_accepted": 1}]}], "barrier": {"at_25_C_kJ_per_mol": {"ωB97M-V": 93.1, "PBE0-D3(BJ)": 82.5, "r²SCAN-D4": 80.0, "LC-ωPBE-D3(BJ)": 110.5, "ωB97M-V in C-PCM": 99.8}, "range_over_the_methods_kJ_per_mol": 30.5, "that_range_as_percent_of_ωB97M-V's_barrier": 33, "by_ωB97M-V_it_runs": "from the separate reactants to saddle 2", "its_parts_by_ωB97M-V_kJ_per_mol": {"energy_in_a_vacuum": 34.5, "the_continuum": 12.0, "zero_point_energy": -5.3, "thermal_enthalpy": 2.0, "minus_T_times_entropy": 49.9}, "the_same_rise_by_the_structures'_B3LYP-D4_kJ_per_mol": 79.6}, "rates": [{"celsius": 25, "barrier_by_ωB97M-V_kJ_per_mol": 93.1, "log10_of_the_rate_per_second_with_1_mol_per_L_of_etchant_with_its_parts_together": {"ωB97M-V": -3.5, "PBE0-D3(BJ)": -1.7, "r²SCAN-D4": -1.2, "LC-ωPBE-D3(BJ)": -6.6, "ωB97M-V in C-PCM": -4.7}}, {"celsius": 80, "barrier_by_ωB97M-V_kJ_per_mol": 103.0, "log10_of_the_rate_per_second_with_1_mol_per_L_of_etchant_with_its_parts_together": {"ωB97M-V": -2.4, "PBE0-D3(BJ)": -0.7, "r²SCAN-D4": -0.3, "LC-ωPBE-D3(BJ)": -4.9, "ωB97M-V in C-PCM": -3.3}}], "net_reaction": {"about": "That bond's reaction with the neutral reagent, between separate molecules in the continuum with no explicit water, each at 1 mol/L but for water, which is pure. The path's own products may differ from these, as by taking up water. Against eight measured equilibria, ωB97M-V's net reactions are 28 kJ/mol (109%) too favourable for the four in which HF replaces a borate's OH, and 6 (47%) off on average for the rest.", "smiles": "OO + O[Si]([GeH3])([GeH3])[GeH3] >> O + O[Si]([GeH3])([GeH3])[O][GeH3]", "free_energy_at_25_C_kJ_per_mol": {"ωB97M-V": -446.1, "PBE0-D3(BJ)": -423.2, "r²SCAN-D4": -434.9, "LC-ωPBE-D3(BJ)": -439.2, "CCSD(T)": -451.6, "ωB97M-V in C-PCM": -443.7}, "energy_without_thermal_terms_by_ωB97M-V_kJ_per_mol": -460.7}, "other_saddles_or_held_points": {"about": "These are the structures' own B3LYP-D4 energies, with no thermal terms, above the reactants' complex. None is on the paths above.", "list": [{"between": ["the reactants' complex", "an adduct"], "is_a_saddle": true, "energy_kJ_per_mol": 65.2, "changing_bonds_ang": ["Si–O 2.02", "O–H 1.29", "O–H 1.14"]}, {"between": ["the reactants' complex", "the products' complex"], "is_a_saddle": true, "energy_kJ_per_mol": 92.9, "changing_bonds_ang": ["Si–Ge 2.51", "Si–O 1.81", "Ge–O 2.63", "O–O 1.63", "O–H 1.39", "O–H 1.56", "F–H 1.02", "O–H 1.03", "O–H 1.08", "O–H 1.40"]}]}, "starts_in_the_search": 7972, "doubts": ["Some of these results are doubtful; see the notes after them."], "series": ["Si–GeH₃, with OH or GeH₃ on the centre, in which what changes is the number of GeH₃ groups on the centre", "Si(OH)–GeH₃, with SiH₃ or GeH₃ on the centre, in which what changes is the number of GeH₃ groups on the centre", "M(OH) with three M′H₃ groups, one of which leaves, in which what changes is the elements M and M′", "Si(GeH₃)₂(OH)–GeH₃ with each etchant"], "structures_ang": {"the separate cluster": ["O -1.601 1.310 -0.637", "Si -0.357 0.302 -0.127", "Ge -1.096 -1.977 -0.010", "Ge 0.245 1.088 2.049", "Ge 1.526 0.444 -1.608", "H -1.980 1.153 -1.516", "H -2.286 -2.132 0.962", "H -1.546 -2.491 -1.396", "H 0.051 -2.884 0.485", "H -0.954 1.015 3.019", "H 0.738 2.549 1.998", "H 1.381 0.213 2.617", "H 2.654 -0.492 -1.122", "H 1.140 0.020 -3.042", "H 2.087 1.881 -1.673"], "the reactants' complex": ["O -0.882 0.430 -0.778", "Si -1.821 0.217 0.599", "Ge -2.031 2.375 1.608", "Ge -0.768 -1.331 2.099", "Ge -3.985 -0.622 -0.008", "O 1.839 1.692 0.524", "O 1.334 1.908 -0.807", "F -0.169 -1.737 -2.058", "O 2.178 -1.642 -1.890", "O 2.798 0.762 -2.842", "O 2.800 -0.885 0.636", "H -0.649 -0.386 -1.295", "H -2.973 2.279 2.825", "H -2.631 3.391 0.612", "H -0.670 2.915 2.090", "H -1.717 -1.682 3.264", "H -0.405 -2.640 1.364", "H 0.531 -0.754 2.702", "H -4.704 0.341 -0.978", "H -4.867 -0.786 1.248", "H -3.877 -1.999 -0.699", "H 3.745 -0.960 0.845", "H 0.473 1.399 -0.809", "H 2.219 0.777 0.493", "H 2.463 -0.789 -2.334", "H 0.936 -1.706 -1.982", "H 3.739 0.983 -2.769", "H 2.356 1.250 -2.105", "H 2.401 -1.491 -0.935", "H 2.339 -1.310 1.379"], "saddle 1": ["O 1.382 0.461 0.970", "Si 0.391 -0.120 -0.355", "Ge -1.301 -1.349 0.814", "Ge 1.959 -1.473 -1.558", "Ge -0.186 1.967 -1.368", "O -1.042 -0.848 -2.374", "O -2.448 -0.579 -2.163", "F -1.046 -3.120 -3.063", "O -1.913 2.410 1.977", "O 2.404 -1.573 2.342", "O 0.643 2.292 2.373", "H -0.363 2.376 2.221", "H -0.716 -1.805 2.174", "H -2.544 -0.486 1.132", "H -1.778 -2.607 0.064", "H 3.395 -1.040 -1.186", "H 1.811 -2.965 -1.189", "H 1.802 -1.343 -3.086", "H -1.689 2.282 -1.217", "H 0.597 3.115 -0.690", "H 0.159 1.979 -2.870", "H 1.806 -0.258 1.523", "H -2.651 0.039 -2.885", "H -1.042 -1.906 -2.686", "H -2.254 1.499 1.960", "H -2.091 2.749 1.084", "H 1.653 -2.167 2.507", "H 3.002 -2.085 1.775", "H 1.049 3.120 2.060", "H 1.012 1.436 1.714"], "intermediate 1": ["O 1.557 0.378 0.756", "Si 0.131 -0.198 -0.829", "Ge -1.209 -1.213 0.882", "Ge 2.018 -1.402 -1.693", "Ge -0.023 2.140 -1.333", "O -0.886 -0.761 -2.244", "O -2.198 -0.134 -2.245", "F -1.370 -3.128 -2.742", "O -2.213 2.181 1.991", "O 2.185 -1.810 2.254", "O 0.516 2.240 2.378", "H -0.465 2.237 2.252", "H -0.879 -0.710 2.301", "H -2.716 -0.985 0.636", "H -0.975 -2.742 0.865", "H 3.179 -0.424 -1.973", "H 2.524 -2.447 -0.675", "H 1.693 -2.143 -3.006", "H -1.262 2.811 -0.704", "H 1.220 2.919 -0.856", "H -0.142 2.317 -2.864", "H 1.804 -0.391 1.331", "H -2.165 0.384 -3.069", "H -1.161 -2.183 -2.532", "H -2.573 1.343 2.321", "H -2.312 2.124 1.026", "H 1.374 -2.100 2.702", "H 2.355 -2.501 1.593", "H 0.802 3.125 2.105", "H 1.190 1.073 1.372"], "saddle 2": ["O 0.030 1.548 0.405", "Si -0.870 -0.119 0.376", "Ge -1.879 0.350 -1.756", "Ge -2.198 0.474 2.289", "Ge -1.523 -2.576 0.383", "O 1.980 -0.306 0.701", "O 0.546 -1.055 0.556", "F 1.468 2.256 -1.634", "O 1.756 0.428 -3.112", "O 1.140 2.182 2.676", "O 3.016 -1.296 -1.589", "H 0.504 1.794 1.267", "H -3.357 -0.097 -1.732", "H -1.841 1.837 -2.175", "H -1.189 -0.464 -2.878", "H -2.381 1.998 2.486", "H -1.552 -0.081 3.580", "H -3.603 -0.158 2.180", "H -0.918 -3.435 -0.759", "H -1.218 -3.332 1.704", "H -3.068 -2.668 0.199", "H 2.289 -0.781 1.492", "H 0.883 0.065 -3.339", "H 0.618 1.805 -0.361", "H 2.227 -0.292 -2.584", "H 1.589 1.431 -2.314", "H 2.712 -2.212 -1.683", "H 0.444 2.240 3.351", "H 2.680 -0.996 -0.703", "H 1.714 1.457 2.973"], "the products' complex": ["O -1.655 0.016 0.177", "Si -0.657 1.301 -0.132", "Ge -0.396 2.654 1.829", "Ge -1.676 2.464 -1.962", "Ge 1.613 0.107 -2.068", "O -1.345 -2.155 -1.510", "O 0.863 0.787 -0.535", "F -1.361 -1.151 2.424", "O 2.352 -0.035 1.626", "O 0.785 -2.087 2.105", "O 0.647 -3.402 -0.147", "H -1.514 -1.362 -0.947", "H 0.354 1.902 2.950", "H 0.409 3.929 1.498", "H -1.767 3.096 2.386", "H -0.677 3.429 -2.637", "H -2.874 3.300 -1.464", "H -2.198 1.489 -3.040", "H 0.467 -0.063 -3.075", "H 2.644 1.154 -2.505", "H 2.247 -1.219 -1.638", "H -1.017 -1.794 -2.349", "H 1.875 0.339 0.846", "H -1.577 -0.439 1.073", "H 2.230 0.626 2.327", "H 1.421 -1.316 1.951", "H -0.236 -1.648 2.274", "H 0.748 -2.615 1.240", "H -0.078 -2.984 -0.682", "H 0.373 -4.323 -0.015"]}, "notes_on_the_results": {"doubts": ["For saddle 2: a further imaginary mode of 114i cm⁻¹ remained, though it was pushed along that mode and relaxed again."]}, "run_times": ["search by a learned potential (OrbMol-v2) plus a model of solvation (30 atoms): 736 s on 32 vCPUs (AMD EPYC).", "convergence of saddles, with the descents to their ends, by B3LYP-D4 in C-PCM water, in PySCF, 6 runs (30 atoms): 838 to 2,338 s each on 16 vCPUs (AMD EPYC, Intel Xeon).", "relaxation of the lowest candidates by B3LYP-D4 in C-PCM water, in PySCF, 5 runs (30 atoms): 629 to 837 s each on 16 vCPUs (AMD EPYC).", "vibrations by B3LYP-D4 in C-PCM water, in PySCF, 6 runs (30 atoms): 983 to 1,304 s each on 32 vCPUs (AMD EPYC, Intel Xeon).", "def2-TZVPD single points in PySCF, in four functionals in SMD water, and in ωB97M-V also in C-PCM and a vacuum, 10 runs (30 atoms): 657 to 1,239 s each on 8 vCPUs (AMD EPYC, Intel Xeon).", "search by a learned potential (OrbMol-v2) plus a model of solvation, 3 runs (15 to 16 atoms): 23 to 381 s each on 16 vCPUs (AMD EPYC).", "relaxation of the lowest candidates by B3LYP-D4 in C-PCM water, in PySCF, 2 runs (15 to 16 atoms): 36 to 422 s each on 8 vCPUs (AMD EPYC).", "vibrations by B3LYP-D4 in C-PCM water, in PySCF, 2 runs (15 to 16 atoms): 199 to 282 s each on 16 vCPUs (AMD EPYC, Intel Xeon).", "relaxation of the lowest candidates by B3LYP-D4 in C-PCM water, in PySCF, 3 runs (3 to 15 atoms): 17 to 128 s each on 4 vCPUs (AMD EPYC).", "vibrations by B3LYP-D4 in C-PCM water, in PySCF, 3 runs (3 to 15 atoms): 7 to 336 s each on 4 vCPUs (AMD EPYC).", "search by a learned potential (OrbMol-v2) plus a model of solvation, 2 runs (3 to 4 atoms): 10 to 60 s each on 4 vCPUs (AMD EPYC).", "def2-TZVPD single points in PySCF, in four functionals in SMD water, and in ωB97M-V also in C-PCM and a vacuum, 5 runs (3 to 16 atoms): 18 to 400 s each on 4 vCPUs (AMD EPYC)."]}